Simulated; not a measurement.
{"formula": "Li3N", "space_group": "P6/mmm", "property": "the band gap in LAK, TASK, mTASK or HLE17, semilocal stand-ins for a hybrid", "method": {"name": "a meta-GGA made for gaps, starting from the crystal as relaxed in r²SCAN", "program": "VASP 6.6.1", "settings": {"functional": "HLE17"}, "run_in": "HLE17", "in_general": "Each meta-GGA is self-consistent on the ground state's structure and magnetic order, without spin–orbit coupling. In our tests against measured gaps, mean errors for s–p semiconductors and wide-gap insulators were: TASK +0.1 and −0.5 eV, mTASK +0.4 and +0.5, LAK −0.2 and −2.4, HLE17 −0.3 and −1.7, and r²SCAN −0.6 and −2.5. All were low for oxides with empty d shells, and TASK averaged −0.7 in oxides and fluorides. VASP gives the levels, and our own scripts find the band edges. Any check in GPAW calls Libxc through a wrapper of our own for LAK and HLE17, and makes some of its PAW files afresh.", "caveats": ["HLE17's authors scaled its exchange and correlation empirically, partly to match semiconductors' measured band gaps, and this crystal may have been among those used."]}, "structure": {"cell": {"a": 3.61, "c": 3.856}, "sites": [["Li", "1a", 0, 0, 0], ["Li", "2d", "1/3", "2/3", 0.5], ["N", "1b", 0, 0, 0.5]], "relaxed_in": "r²SCAN", "starting_structure": "a measured one from the Crystallography Open Database"}, "values": {"band_gap_in_HLE17_in_eV": 1.72, "excess_of_the_least_direct_gap_over_the_band_gap_in_HLE17_in_eV": 0.18}, "notes_on_the_results": {"notes": ["Band gap in HLE17, by VASP, on the structure that r²SCAN gave: 1.72 eV, indirect, from A to Γ. The least direct gap is 1.91 eV, at Γ.", "Band gap in r²SCAN itself, by our DFT code in the ground state: 1.48 eV, indirect, from A to Γ."]}, "run_times": {"this_calculation": ["VASP, HLE17 ground state and band-edge search (4 atoms, 294 k-points): 63 s on 16 vCPUs (AMD EPYC)."]}}